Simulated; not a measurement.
{"property": "adsorption energy", "adsorbate": "SiMe3(NMe2)", "adsorbate_name": "(dimethylamino)trimethylsilane", "adsorbate_formula": "C5H15NSi", "surface": "bare bixbyite In₂O₃(111)", "series": ["Adsorption of trimethylsilyl compounds, Me3SiX, on bare bixbyite In₂O₃(111), changing the group X", "Adsorption of SiMe3(NMe2) on bare oxides, changing the oxide", "Adsorption of SiMe3(NMe2) on bixbyite In₂O₃(111), changing how the surface is ended"], "definition": "The energy of the slab with one adsorbate, less those of the relaxed clean slab and the free adsorbate, so that a negative one means binding. It has no zero-point, thermal or spin–orbit term.", "method": "Plane-wave PAW DFT, with a dipole correction and Gaussian smearing of 0.01 eV, extrapolated to none. r²SCAN+rVV10 relaxed the slabs at a cutoff of 570 eV with the Γ point. rev-vdW-DF2, RPBE-D3, HSE06-D3 and ωB97M-V are self-consistent single points on those structures, at 510 eV (570 for ωB97M-V). D3 is the dftd3 library's, with zero damping for RPBE and Becke–Johnson damping for HSE06. The free adsorbate is in a box, at Γ, relaxed from a conformer that the learned potential OrbMol chose. The DFT code's cutoffs are the middle of a smooth edge, and its single points have its search for lower electronic states. The slab's runs have no spin, and that with the adsorbate was tested for a magnetic state.", "slab": "The slab was cut from the bulk crystal, with 3 trilayers, of which the lowest is held. Its back is bare and relaxed. Its cell has 72 O and 48 In, and one adsorbate on one side, which is 0.56 per nm².", "search": "The learned potential PET-MAD with D3 and another learned potential proposed poses from 240 starts and 48 further moves. DFT took a few steps in 10 trials, and went on to relax 4. The search was for the whole molecule, and didn't look for its reactions, whose products may lie much lower. Starts were put in contact, so a barrier may lie between the gas and a structure here.", "known_errors": "Against 25 measured energies of small molecules on bare MgO, TiO₂ and ZnO, r²SCAN+rVV10 passed our check. It missed them by 0.12 eV on average (20% of their mean), always binding too strongly, and changes between like cases by 0.08 eV (23%). The other methods' errors in the energies were 9% in rev-vdW-DF2, 17% in RPBE-D3, 24% in HSE06-D3 and 19% in ωB97M-V. None of those adsorbates had Si, so this case counts as unchecked. In 76 adsorptions of molecules on silicon and, less often, its oxide and nitride, mostly weak ones, the mean differences from our values corrected to CCSD(T) were 8% (0.05 eV) for r²SCAN+rVV10, 10% for rev-vdW-DF2, 12% for ωB97M-V, 15% for RPBE-D3 and 17% for HSE06-D3. In 70 random cases, two searches that were at least as thorough as this one differed by over 0.05 eV in five (by up to 1.2 eV, or about 50%), and in a sixth only one of them found a minimum with the molecule whole. So a lower structure is missed in a few per cent or more. In 25 cases, 1.3 to 2 times the area moved the energy by 0.02 eV on average (1%), and 0.19 at most. In 27 cases on nine crystalline faces, a slab half as thick again moved it by 0.01 eV on average (1%) and 0.08 at most, but on rutile TiO₂(110) the thickness moved it by up to 0.3 eV (12%).", "adsorption_energy_eV": {"r²SCAN+rVV10": -1.44, "rev-vdW-DF2": -1.11, "RPBE-D3": -1.06, "HSE06-D3": -1.46, "ωB97M-V": -1.5}, "agreement": "The 5 functionals agree on the sign. They span 0.44 eV, or 31% of r²SCAN+rVV10's value.", "log10_of_the_desorption_rate_per_s": {"about": "Only an estimate, which takes the binding energy for the barrier. Its prefactor of 1e16 per second is assumed, and could be off by two or three powers of ten. Each 0.1 eV of error in the energy is about another, and r²SCAN+rVV10 mostly binds too strongly, so the true rate is probably higher, and may lie outside the range. A reaction may come first.", "150 °C": {"r²SCAN+rVV10": -1, "range_over_the_functionals": [-2, 3]}, "300 °C": {"r²SCAN+rVV10": 3, "range_over_the_functionals": [3, 7]}}, "in_r²SCAN+rVV10": {"geometry": {"about": "A bond here is a distance within 0.4 Å of the sum of two covalent radii, or 0.3 Å with H.", "binding": "Its N is bonded to 1 In of the surface.", "bonds_to_the_surface": {"adsorbate N (which had bonds to 2 C and 1 Si) to surface In (which had bonds to 5 O)": {"ang": [2.44], "bond_index_ICOBI": [0.32]}}, "height_of_its_lowest_N_over_the_outermost_O_ang": 1.21, "its_most_changed_bonds_free_and_adsorbed_ang": {"Si–N": [[1.735, 1.833]], "C–N": [[1.449, 1.479], [1.449, 1.477]], "Si–C": [[1.869, 1.858], [1.869, 1.878], [1.877, 1.878]]}, "angles_free_and_adsorbed_deg": {"at its bonded N": [[111.6, 120.0, 120.1], [108.3, 110.1, 110.5]]}, "largest_move_in_the_slab_but_for_H_ang": {"In": 0.15}, "shortest_distance_to_its_periodic_images_ang": 8.71}, "parts_of_the_energy_eV": {"straining_the_slab": 0.2, "straining_the_adsorbate": 0.39, "joining_the_two_in_those_shapes": -2.03}, "rVV10's_term_within_the_whole_eV": -0.61, "bader_charges_e": {"net_on_the_adsorbate's_atoms": 0.09, "at_its_closest_bonds_before_and_after": {"adsorbate N (which had bonds to 2 C and 1 Si)": [-1.51, -1.42], "surface In (which had bonds to 5 O)": [1.89, 1.92]}}, "dipole_of_the_free_adsorbate_debye": 0.21, "shift_of_the_vacuum_level_on_adsorption_eV": -0.6, "other_relaxed_structures": [{"binding": "Its N is near enough to the surface's In for a long or partial bond.", "closest_bonds": ["adsorbate N (which had bonds to 2 C and 1 Si) to surface In (which had bonds to 5 O), 2.54 Å"], "energy_from_the_same_zero_eV": -1.41}], "structure": {"about": "In Å, from the slab's nearest atom, with z along the outward normal.", "cell_ang": [[14.324, 0.0, 0.0], [-7.162, 12.405, 0.0], [0.0, 0.0, 29.0]], "adsorbate": ["Si 0.55 -1.92 3.61", "C -0.86 -0.77 3.16", "H -1.76 -1.37 2.95", "H -1.11 -0.09 3.97", "H -0.62 -0.17 2.28", "C 0.12 -3.72 3.59", "H -0.77 -3.91 2.99", "H -0.07 -4.06 4.61", "H 0.91 -4.37 3.18", "C 1.06 -1.48 5.37", "H 1.94 -2.03 5.71", "H 0.23 -1.77 6.03", "H 1.23 -0.42 5.53", "C 2.51 -0.16 2.88", "N 2.00 -1.51 2.57", "C 3.09 -2.48 2.80", "H 1.73 0.59 2.69", "H 3.38 0.06 2.26", "H 2.82 -0.07 3.93", "H 2.74 -3.49 2.61", "H 3.46 -2.43 3.83", "H 3.94 -2.25 2.14"], "nearest_atoms_of_the_slab": ["O 0.00 0.00 0.00", "O 1.96 -5.57 1.36", "In 1.60 -1.54 0.16", "O 3.50 -0.62 -0.13", "O -1.53 -5.34 1.00", "O -0.11 -2.65 0.78", "In -1.73 -1.52 0.22", "In 5.63 -1.32 0.20", "In 4.00 1.52 -0.01", "O 5.71 0.66 0.86", "In 3.70 -4.86 0.36", "O 5.15 -3.36 -0.27", "O -3.47 -2.62 0.90", "In 0.36 -4.63 0.22", "O 2.24 -3.54 -0.48", "In 0.14 2.08 0.02", "O 2.26 2.68 0.00", "O -3.23 -0.09 -0.26", "O 7.43 -2.29 0.88", "In -3.47 -4.71 0.49"]}}, "orbital_levels_from_the_vacuum_eV": {"about": "A thin slab's edges differ from a thick crystal's, and may be those of either face. An empty level within 1.2 eV of the vacuum is left out.", "r²SCAN+rVV10": {"clean_slab_over_the_whole_zone": {"highest_filled": -6.5, "lowest_empty": -5.09}, "free_adsorbate": {"highest_filled": -4.97}, "with_the_adsorbate_on_the_mesh": {"highest_filled": -5.9, "lowest_empty": -4.45, "shares_of_those_on_the_adsorbate": [0.0, 0.02]}}, "HSE06": {"clean_slab_over_the_whole_zone": {"highest_filled": -7.18, "lowest_empty": -4.79}, "free_adsorbate": {"highest_filled": -5.67}, "with_the_adsorbate_on_the_mesh": {"highest_filled": -6.61, "lowest_empty": -4.18, "shares_of_those_on_the_adsorbate": [0.0, 0.02]}}}, "runs_below": "They are those on the slab with its adsorbate, and any that ran out of memory. The references' had like inputs, and are left out with their warnings. The first steps were stopped after six on purpose, which the DFT code can call a failure.", "run_times": ["relaxations with a learned potential, and not DFT (142 atoms): 20 s on one shared H100.", "search for poses with the learned potential PET-MAD-S 1.6.0 and D3 (142 atoms): 2,352 s on 16 vCPUs (AMD EPYC).", "r²SCAN+rVV10 first steps from several poses in the DFT code, 3 runs (142 atoms): 419 to 731 s each on 8 vCPUs (AMD EPYC).", "r²SCAN+rVV10 relaxation, 4 runs (142 atoms): 82 to 566 s each on 8 vCPUs (AMD EPYC).", "r²SCAN+rVV10 single point, 3 runs (142 atoms): 132 to 338 s each on 16 vCPUs (AMD EPYC).", "rev-vdW-DF2 and RPBE single points (142 atoms): 99 s on 8 vCPUs (AMD EPYC).", "HSE06 single point (142 atoms): 26 s on one H100.", "ωB97M-V single point (142 atoms): 32 s on one H200."]}